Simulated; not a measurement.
{"formula": "CaCu2Zn", "space_group": "P6_3/mmc", "property": "electric field gradients and quadrupole couplings", "method": {"name": "r²SCAN", "program": "dft", "known_error": "In our tests on 74 crystals, 83 quadrupole couplings of various elements lay typically 10% from the measured ones, and within 25% four times in five, though small ones can be far off."}, "notes": ["The gradients are for atoms at rest. Vzz is the tensor's principal value of largest size. A coupling is the size of eQVzz/h, for the isotope's tabulated quadrupole moment Q (Stone, IAEA, INDC(NDS)-0833, 2021)."], "caution": "Some of these results are doubtful; see the notes after them.", "values": {"sites": {"Ca": {"Vzz_1e21_V_per_m2": -2.89, "asymmetry": 0.0, "isotope": "43Ca", "quadrupole_coupling_size_MHz": 2.85, "highest_NQR_line_MHz": 0.611}, "Cu": {"Vzz_1e21_V_per_m2": 5.56, "asymmetry": 0.0, "Vzz_axis": "along c", "isotope": "63Cu", "quadrupole_coupling_size_MHz": 29.6, "highest_NQR_line_MHz": 14.8}, "Zn": {"Vzz_1e21_V_per_m2": 8.27, "asymmetry": 0.0, "isotope": "67Zn", "quadrupole_coupling_size_MHz": 24.4, "highest_NQR_line_MHz": 7.32}}}, "structure": {"cell": {"a": 4.195, "c": 9.81}, "sites": [["Ca", "2c", "1/3", "2/3", 0.25], ["Cu", "4f", "1/3", "2/3", 0.5402], ["Zn", "2a", 0, 0, 0]], "relaxed_in": "r²SCAN", "starting_structure": "a calculated one from the Alexandria database"}, "ground_state": {"method": "r²SCAN", "program": "dft", "energy_above_hull_meV_per_atom": 15, "magnetic_order": "none"}, "notes_on_the_results": {"notes": ["By Löwdin's projections, Cu's d orbitals hold 9.80 electrons, and dxy + dx²−y² − (dxz + dyz)/2 − dz² is −0.02, with z along the axis of Vzz. These counts move charge from anions to cations, so they compare only between sites with like neighbours, and to about 0.03 electron. A positive imbalance makes Vzz more positive, but uneven p orbitals, which aren't counted, often outweigh it.", "At Ca and Zn, a coarser mesh of k-points may change the gradient by up to a quarter, or by 0.04 × 10²¹ V/m² where it is small."]}, "run_times": {"this_property": ["r²SCAN single point with electric field gradients (8 atoms, 3,600 k-points): 10 s on 16 vCPUs (AMD EPYC).", "r²SCAN single point with electric field gradients (8 atoms, 1,575 k-points): 21 s on 4 vCPUs (Intel Xeon).", "r²SCAN single point (8 atoms, 720 k-points): 13 s on 4 vCPUs (AMD EPYC).", "Together these used 4.9 vCPU-minutes."]}}